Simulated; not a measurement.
{"formula": "Ca2Nb2O7", "space_group": "Fd-3m", "property": "pair of antisites", "of": {"defect": "Ca and Nb on each other's sites", "charge": 0}, "method": {"name": "r²SCAN supercell, relaxed in a fixed cell", "program": "dft", "known_error": "It wasn't checked against measurement; in seven tests a larger cell changed it by up to 0.34 eV, and may change it by more where the two atoms aren't neighbours or leave their sites."}, "notes": ["Two nearby atoms of unlike elements, from among Ca and Nb, were exchanged in a supercell of 88 atoms that repeats every 10.4 Å, and all atoms were relaxed in the fixed cell.", "Only the neutral defect was calculated, though in a crystal with a gap a charged one may cost less.", "The remaining notes are on the crystal's structure and ground state.", "A real form can lie above another if it is made at high pressure or temperature. DFT can also misrank two forms, as r²SCAN puts rutile above anatase, and hcp Co above bcc.", "The gap in r²SCAN is typically 20 to 30% too narrow, by our tests."], "structure": {"origin_choice": 2, "cell": {"a": 10.435}, "sites": [["Ca", "16c", 0, 0, 0], ["Nb", "16d", 0.5, 0.5, 0.5], ["O", "8a", 0.125, 0.125, 0.125], ["O", "48f", 0.4325, 0.125, 0.125]], "relaxed_in": "r²SCAN", "starting_structure": "a calculated one from the Materials Project"}, "values": {"energy_to_exchange_two_nearby_atoms_eV": 0.75}, "ground_state": {"method": "r²SCAN", "program": "dft", "energy_above_hull_meV_per_atom": 40, "magnetic_order": "none"}, "notes_on_the_results": {"notes": ["The pair is Ca–Nb (3.69 Å), whose exchange takes 0.75 eV.", "The mean distance to the atoms that were nearest to each site goes from 2.26 to 1.89 Å with Nb on Ca's site (2 O) and from 1.97 to 2.22 Å with Ca on Nb's site (6 O). The distances that shorten by 0.4 Å or more, to under 3.6 Å, are 2 Nb–O from 2.65 to 1.90 Å, 1 Ca–Nb from 3.69 to 3.22 Å, 2 O–O from 3.21 to 2.76 Å, 2 O–O from 3.74 to 3.23 Å and 1 O–O from 4.52 to 3.53 Å. One Nb atom moves by 0.6 Å.", "The crystal's gap in r²SCAN is 1.98 eV, and the swap leaves no level deep in it, and no free electrons or holes.", "The swap is set against the supercell relaxed without it, which lies 0.07 eV under the undistorted crystal. A learned potential (PET-OMat) gave DFT its first guess. It finds the crystal itself ready to distort, as DFT does, so it didn't look for other minima, and one may be lower.", "The remaining notes are on the crystal's structure and ground state.", "The crystal lies 40 meV per atom above another structure of this formula, in space group Pna2_1."]}, "run_times": {"this_property": ["The learned potential PET-OMat, relaxations of a supercell with an antisite pair (88 atoms, 1 defect position): 70 s on 16 vCPUs (Intel Xeon).", "r²SCAN relaxation in a fixed cell, 2 runs (88 atoms, 4 k-points): 31 s (6 steps) and 35 s (8 steps) on 16 vCPUs (AMD EPYC).", "r²SCAN single point, 4 runs (88 atoms): from 22 s (4 k-points, spin-polarised) to 70 s (3×3×3 k-mesh) on 16 vCPUs (AMD EPYC), summing to 2.7 min.", "r²SCAN single point, 2 runs (22 atoms): 3 s (16 k-points) and 12 s (108 k-points) on 4 vCPUs (AMD EPYC).", "Together these used 81 vCPU-minutes.", "Its runs, timed or not, include those on the perfect crystal."]}}